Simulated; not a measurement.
{"title": "A matched pair for the selective deposition of HfO₂: Hf(NEtMe)₄, with no inhibitor, on nitrided Si and on SiO₂", "precursor": "Hf(NEtMe)₄ [tetrakis(ethylmethylamido)hafnium]", "series": ["Selective deposition: Hf(NEtMe)₄ [tetrakis(ethylmethylamido)hafnium], with no inhibitor, on two surfaces. The first is each member in turn, and the second is amorphous SiO₂ with 4.1 OH per nm²", "Selective deposition: each precursor, with no inhibitor, on two surfaces. The first is Si(100)-(2×1), with one NH₂ and one H on each dimer, and every NH₂ on the same side of the row, and the second is amorphous SiO₂ with 4.1 OH per nm²"], "method": "Plane-wave PAW DFT, on periodic slabs. Learned potentials quenched any glass and proposed the poses and paths, and r²SCAN+rVV10 refined the lowest, so it gives the structures, bond lengths and charges. The other functionals' energies are single points on those structures, with hybrids only where the slab has a gap. A lower pose or path may exist, and only a few sorts of first reaction were searched.", "known_errors": "Such calculations failed our test of whether they predict a measured selectivity. A kinetic rule, which we fixed beforehand, turned their energies into a call of growth on one surface, on the other, or with no selectivity. It was right for 22 of 50 published cases (44%), where always saying “no selectivity” is right for 25. Of the 25 selective cases it got 6 and had 3 backwards, and it called 9 of the other 25 selective. Where all the functionals agreed it was right for 19 of 38. On 24 further cases it got 11, as does that same guess. This tests the slabs, the energies and that rule together, and says nothing of any one energy's accuracy. The simpler comparisons of rates that are given here weren't tested themselves, and neither they nor the methods' agreement should be read as a forecast of whether or where a film grows. Each surface is one small, ideal patch, which is taken to stay as it is. A rate is that of the most reactive site that was found, however scarce, so a face with few such sites can seem as reactive as one with many. Steps, grain boundaries, dirt, later reactions, the precursor's decomposition in the gas and the growth of nuclei are left out, so a ratio of first steps' rates isn't a film's selectivity. This method's transition states missed our check against measurements: r²SCAN+rVV10 put 18 of 19, mostly of small molecules on silicon and metals, lower against the gas than experiments do, and was off by 0.38 eV on average (76% of their mean size, or 3.7 decades in a rate at 250 °C), and rev-vdW-DF2 by 0.30 eV (59%). A second check judged r²SCAN+rVV10's mean errors by pass marks that we fixed beforehand. Its measurements are mostly of small molecules, and its desorptions mostly of weakly bound ones, near 200 K. The 55 free-energy barriers to desorption from metals were 22% off, mostly too high, which passes, but is no better than guessing one value for all (rev-vdW-DF2 was 30% off, mostly too low, and misses). Without Au and Ag r²SCAN+rVV10's error is 32%, which would miss. The 31 on bare oxides and graphite were 18% off, which passes (rev-vdW-DF2 was 29% off, and misses). The 20 prefactors of desorption were 1.5 decades off, mostly too high, which only just passes, but is no better than guessing one value for all. The 16 free-energy barriers to a first reaction on metals were 26% off, mostly too low, which misses (rev-vdW-DF2 was 26% off, mostly too low, and misses). The 14 free-energy barriers to a layer's decomposition on metals were 51% off, mostly too high, which misses, and is no better than guessing one value for all (rev-vdW-DF2 was 50% off, and misses). The worst was four times too high, in a perfect layer that left its fragments no free site, and 3 more layers gave no value. The 10 chances that a precursor reacts at a collision were 4.2 decades off, too high in 8, which misses, and is no better than guessing one value for all (rev-vdW-DF2 was 4.0 decades off, too high in 8, and misses). About half of those references are our estimates from the dose that saturates a face, whereas the calculation is for its best site. The 12 chances that H₂ or CH₄ reacts at a collision with a metal were 1.6 decades off, too high in 12, which passes (rev-vdW-DF2 was 1.0 decades off, too high in 10, and passes). The 43 full layers' densities were 27% off, which misses. On metals the outcome was right for 42 of 43 molecules that react on heating, and 18 of 27 that leave whole, which misses. Another 5 of its slowest cases hadn't ended. No rate was checked for a precursor of Mo, Ru or Hf, on a native oxide, or for any precursor on a layer. The SiO₂ slab isn't in its lowest form. The values here count from the slab as it was prepared, unless they say otherwise.", "definitions": "Energies are electronic ones, in eV, with no zero-point term. A binding energy, a top and a reaction energy count from the surface and the molecule apart, and are negative where they lie lower. A reaction's top is its highest saddle, or what stands in for one, and its products may lie higher still. Its barrier is that top above the whole molecule's bound state, as it's given. No barrier was searched between that state and the gas or a path's start, so the desorption barrier is taken as the binding's size. A reaction's values are those of the site where its path was followed, and its product may lie lower at another. A table of the fastest reaction's rates takes each method's own fastest at each temperature. A star marks what is bound to the surface, and ·H a molecule or ligand that has taken up a hydrogen.", "rates": {"about": "Rates are by transition-state theory, from each named method's energies on r²SCAN+rVV10's structures, with a value for each temperature. The spread is the range of the methods' logarithms. rev-vdW-DF2 and optB88-vdW are close kin, so their agreement shows little. Gases are ideal, with their translation, rigid rotation, symmetry number and spin. Calculated vibrations are r²SCAN+rVV10's harmonic ones, of the whole molecule and of the surface's light atoms that it engages. A small imaginary one counts as real, and any under 50 cm⁻¹ is raised to that. Estimated vibrations come from a rule of ours, which turns a gas's rigid motions into soft vibrations and is fitted to calculated ones, so their prefactors are only typical ones. On 919 calculated states, most of them outside that fit, it misses the free energy's thermal part by 12% on average (about 13-fold in a rate at 280 °C), and by far more with bulky ligands, so it's shifted to match a like calculated state where there is one. Every site is taken to cover 0.2 nm², to match the calculated one, to ignore its neighbours and to trap each molecule that strikes it while it's empty. Desorption follows from that by detailed balance. “At once” marks a constant over kT/h, about 10¹³ s⁻¹, where this theory fails and no spread is given. A reaction's rate is how fast an unreacted site is converted for good, if that were its only reaction. A product can fall back until its by-product leaves, or until a further step uses it up, which is assumed to take a second. Only the time that a site spends unreacted is counted, so a rate can exceed that step's. A reaction with no barrier, whose product lies below the bound molecule, is taken straight from the gas, with no wait as that molecule, so its rate is an upper limit. The rate includes the wait for a molecule, so it can't exceed the collisions, and methods that all reach that limit may still differ on the barrier. Tunnelling, other conformers and a weakly bound molecule's free gliding are left out, so the spread isn't the whole error. These are single steps on an ideal face, and not rates of growth.", "celsius": [150, 250, 350], "pressures_Pa": {"precursor": 10}}, "surfaces": {"nitrided Si": {"is": "Si(100)-(2×1), with one NH₂ and one H on each dimer, and every NH₂ on the same side of the row", "slab's_band_edges_from_the_vacuum_eV": {"r²SCAN+rVV10": {"highest_filled": -4.52, "lowest_empty": -3.01}, "HSE06-D3(BJ)": {"highest_filled": -4.82, "lowest_empty": -2.85}}}, "SiO₂": {"is": "amorphous SiO₂ with 4.1 OH per nm²", "note": "This is one patch of 1.5 nm² of one glass, whose sites differ from each other and from other patches'. It has strained small rings, and hollows about 5 Å deep.", "slab's_band_edges_from_the_vacuum_eV": {"r²SCAN+rVV10": {"highest_filled": -8.15, "lowest_empty": -1.93}, "HSE06-D3(BJ)": {"highest_filled": -9.09, "lowest_empty": -1.75}}}}, "precursor_on_the_clean_surfaces": {"nitrided Si": {"cell": "1.18 nm², 88 atoms before the gas, 2×2 k-points and 510 eV", "doubts": ["Some of these results are doubtful; see the notes after them."], "whole_molecule": {"held_by": "1 bond between its Hf and the face's N and 1 hydrogen bond between its N and the face's H", "shortest_distances_Å": {"its Hf to the face's N": 2.59, "its N to the face's H": 2.12}, "binding_energy_eV": {"r²SCAN+rVV10": -0.98, "rev-vdW-DF2": -0.85, "optB88-vdW": -1.21, "HSE06-D3(BJ)": -1.04, "ωB97M-V": -1.12, "spread": "0.36 eV (37%)"}, "vibrations": "calculated", "desorption": {"log10_prefactor_per_second_at_250_C": 21.2, "log10_rate_constant_per_second": {"r²SCAN+rVV10": [10.7, 12.7, "at once"], "rev-vdW-DF2": [12.2, "at once", "at once"], "optB88-vdW": [8.0, 10.5, 12.2], "HSE06-D3(BJ)": [10.0, 12.1, "at once"], "ωB97M-V": [9.0, 11.4, 12.9], "spread": [4.2, null, null]}}}, "fastest_reaction_by_r²SCAN+rVV10_at_250_C": {"equation": "N–H* + Hf(NEtMe)₄ → N–Hf(NEtMe)₃* + HNEtMe", "doubts": ["Some of these results are doubtful; see the notes after them."], "sort": "exchange of its NEtMe with the face's N–H", "lengths_at_its_top_Å": {"N–H, parting": 1.25, "H–N, forming": 1.37, "Hf–N, forming": 2.37}, "barrier_eV": {"r²SCAN+rVV10": 0.33, "rev-vdW-DF2": 0.32, "optB88-vdW": 0.34, "HSE06-D3(BJ)": 0.32, "ωB97M-V": 0.41, "spread": "0.09 eV (27%)"}, "top_eV": {"r²SCAN+rVV10": -0.65, "rev-vdW-DF2": -0.53, "optB88-vdW": -0.86, "HSE06-D3(BJ)": -0.72, "ωB97M-V": -0.71, "spread": "0.33 eV (51%)"}, "reaction_energy_with_the_by_product_in_the_gas_eV": {"r²SCAN+rVV10": -0.56, "rev-vdW-DF2": -0.54, "optB88-vdW": -0.75, "HSE06-D3(BJ)": -0.77, "ωB97M-V": -0.67, "spread": "0.23 eV (41%)"}, "the_same_with_the_product_settled_to_a_lower_form_which_the_rates_do_not_use_eV": {"r²SCAN+rVV10": -0.87, "rev-vdW-DF2": -0.8, "optB88-vdW": -1.03, "HSE06-D3(BJ)": -1.01, "ωB97M-V": -1.0, "spread": "0.23 eV (26%)"}, "desorption_barrier_of_the_by_product_eV": {"r²SCAN+rVV10": 0.73, "rev-vdW-DF2": 0.58, "optB88-vdW": 0.75, "HSE06-D3(BJ)": 0.6, "ωB97M-V": 0.83, "spread": "0.25 eV (34%)"}, "vibrations": "calculated", "log10_prefactor_per_second_at_250_C": 12.2, "notes_on_the_results": {"doubts": ["On its path the molecule comes near its periodic image, so the values include that contact."]}}, "log10_rate_of_the_fastest_reaction_per_site_per_second": {"r²SCAN+rVV10": [2.8, 1.3, 0.3], "rev-vdW-DF2": [1.4, 0.1, -0.7], "optB88-vdW": [4.1, 3.3, 2.0], "HSE06-D3(BJ)": [3.5, 2.0, 0.8], "ωB97M-V": [3.4, 1.9, 0.8], "spread": [2.7, 3.2, 2.7]}, "other_reactions": [{"equation": "Si–H* + Hf(NEtMe)₄ → Si–Hf(NEtMe)₃* + HNEtMe", "doubts": ["Some of these results are doubtful; see the notes after them."], "r²SCAN+rVV10": {"top_eV": 0.15, "reaction_energy_with_the_by_product_in_the_gas_eV": 0.07, "the_same_with_the_product_settled_to_a_lower_form_which_the_rates_do_not_use_eV": -0.34}, "notes_on_the_results": {"doubts": ["Another proposed path, which might be lower, came to nothing in DFT.", "On its path the molecule comes near its periodic image, so the values include that contact."]}}], "notes_on_the_results": {"doubts": ["The bound molecule comes within 3.0 Å of its periodic image, so its energy includes that contact."]}}, "SiO₂": {"cell": "1.45 nm², 101 atoms before the gas, 1×1 k-points and 540 eV", "whole_molecule": {"held_by": "1 bond between its N and the face's Si, 1 bond between its Hf and the face's O and 1 hydrogen bond between its N and the face's H", "shortest_distances_Å": {"its N to the face's Si": 1.88, "its Hf to the face's O": 2.26, "its N to the face's H": 1.71}, "its_most_stretched_bond": "Hf–N, by 10%", "bader_charge_of_the_bound_molecule_e": 0.15, "binding_energy_eV": {"r²SCAN+rVV10": -1.71, "rev-vdW-DF2": -1.52, "optB88-vdW": -1.96, "HSE06-D3(BJ)": -1.72, "ωB97M-V": -1.78, "spread": "0.44 eV (26%)"}, "vibrations": "calculated", "desorption": {"log10_prefactor_per_second_at_250_C": 22.7, "log10_rate_constant_per_second": {"r²SCAN+rVV10": [4.2, 7.7, 10.1], "rev-vdW-DF2": [6.4, 9.5, 11.6], "optB88-vdW": [1.2, 5.3, 8.1], "HSE06-D3(BJ)": [4.0, 7.6, 10.0], "ωB97M-V": [3.2, 7.0, 9.5], "spread": [5.2, 4.2, 3.5]}}}, "fastest_reaction_by_r²SCAN+rVV10_at_250_C": {"equation": "O–H* + Hf(NEtMe)₄ → O–Hf(NEtMe)₃* + HNEtMe, with further changes of bonds", "doubts": ["Some of these results are doubtful; see the notes after them."], "sort": "exchange of its NEtMe with the face's O–H", "reaction_energy_with_the_by_product_in_the_gas_eV": {"r²SCAN+rVV10": -2.05, "rev-vdW-DF2": -2.0, "optB88-vdW": -2.23, "HSE06-D3(BJ)": -2.17, "ωB97M-V": -2.01, "spread": "0.23 eV (11%)"}, "desorption_barrier_of_the_by_product_eV": {"r²SCAN+rVV10": 1.4, "rev-vdW-DF2": 1.27, "optB88-vdW": 1.49, "HSE06-D3(BJ)": 1.35, "ωB97M-V": 1.51, "spread": "0.24 eV (17%)"}, "vibrations": "calculated", "notes_on_the_results": {"doubts": ["No barrier was found on the path to its product, so its rate is an upper limit.", "Bonds other than its own changed too, and the energies include that."]}}, "log10_rate_of_the_fastest_reaction_per_site_per_second": {"r²SCAN+rVV10": [4.1, 4.1, 4.0], "rev-vdW-DF2": [4.1, 4.1, 4.0], "optB88-vdW": [4.1, 4.1, 4.0], "HSE06-D3(BJ)": [4.1, 4.1, 4.0], "ωB97M-V": [4.1, 4.1, 4.0], "spread": [0.0, 0.0, 0.0]}}}, "comparison": {"about": "These are calculated steps on ideal slabs, and no forecast of whether or where a film grows, even where the methods agree. A rule that we built on such steps called 22 of 50 published cases of selective deposition rightly (44%), where always saying “no selectivity” gets 25. What follows comes from the same states as the rates above. The precursor's uptake is how often an empty site gains it for at least a second. Where the bound molecule stays that long, every collision is assumed to count, less any that a calculated saddle before that state turns back. Otherwise it's the collisions times the chance of its likeliest reaction that leaves its central atom there. It has a range where a product can fall back or carry that atom off, or where the whole molecule, if it ignored its neighbours, would fill most sites but leaves within a second, as the further step that uses that state up takes a second or no time. Where r²SCAN+rVV10 has a by-product leave within that second, its calculated exit is the further step, and gives no range.", "log10_of_the_precursor's_uptake_on_nitrided Si_over_that_on_SiO₂": {"r²SCAN+rVV10": [-1.3, -2.8, -3.7], "rev-vdW-DF2": [-2.7, -3.9, -4.7], "optB88-vdW": [0.0, -0.8, -2.0], "HSE06-D3(BJ)": [-0.6, -2.1, -3.2], "ωB97M-V": [-0.7, -2.2, -3.3], "spread": [2.7, 3.1, 2.7]}, "at_250_C": "By r²SCAN+rVV10, on nitrided Si the precursor is taken up by reacting (N–H* + Hf(NEtMe)₄ → N–Hf(NEtMe)₃* + HNEtMe), at about 10^1 s⁻¹. On SiO₂ the precursor is taken up by reacting (O–H* + Hf(NEtMe)₄ → O–Hf(NEtMe)₃* + HNEtMe, with further changes of bonds), at about 10^4 s⁻¹. On SiO₂ DFT didn't search for a barrier on the way to that path's start, so the rate may be too high. Its calculated uptake is at least tenfold faster on SiO₂ by r²SCAN+rVV10, rev-vdW-DF2, HSE06-D3(BJ) and ωB97M-V, but within tenfold on the two by optB88-vdW. It's over 1 s⁻¹ on both by all 5 methods."}, "run_times": {"about": "Measured hours of all the calculations that this pair draws on, most of which other records share. A card is a GPU.", "programs": ["dft", "dft", "PET-MAD-S 1.6.0", "dft-python", "simple-dftd3 1.7"], "r²SCAN+rVV10": {"core_hours": 416.5}, "rev-vdW-DF2": {"core_hours": 10.4}, "optB88-vdW": {"core_hours": 7.6}, "HSE06-D3(BJ)": {"core_hours": 45.54, "card_hours": 0.02}, "ωB97M-V": {"core_hours": 176.16, "card_hours": 0.04}, "searches, and other runs": {"core_hours": 198.82, "card_hours": 0.15}}}